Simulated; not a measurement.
{"formula": "Ba2B10O17", "space_group": "P-1", "property": "relaxed structure and ground state", "method": {"name": "optB88-vdW", "program": "VASP 6.6.1", "in_general": "The crystal is relaxed with density functional theory in VASP, a plane-wave PAW code, using optB88-vdW, a nonlocal van der Waals functional, with spin. DFT starts from a learned potential's guess (PET-MAD or PET-OMat) where that lies near the starting structure, and from the starting structure too where the guess goes far. A few collinear magnetic orders are tried wherever a moment survives, and the relaxation keeps the starting symmetry unless such an order lowers it. All this is at 0 K, for perfectly ordered crystals, without zero-point energy, spin–orbit coupling or a Hubbard U. VASP gives the energies, forces and stresses, and our own optimiser moves the atoms and the cell, with the stress corrected for the finite cutoff."}, "values": {"volume_Å3_per_atom": 10.71, "density_g_per_cm3": 3.5, "formation_energy_eV_per_atom": -2.784, "band_gap_eV": 5.83, "least_direct_gap_eV": 5.89, "magnetic_order": "none"}, "structure": {"cell": {"a": 6.737, "b": 9.857, "c": 10.022, "alpha": 77.11, "beta": 83.29, "gamma": 73.58}, "sites": [["Ba", "2i", 0.2253, 0.4758, 0.2013], ["Ba", "2i", 0.2531, 0.0198, 0.2772], ["B", "2i", 0.0189, 0.7696, 0.4719], ["B", "2i", 0.1424, 0.2535, 0.9834], ["B", "2i", 0.2039, 0.7031, 0.8817], ["B", "2i", 0.2383, 0.5057, 0.5267], ["B", "2i", 0.2443, 0.1098, 0.7003], ["B", "2i", 0.2555, 0.9944, 0.9561], ["B", "2i", 0.2773, 0.8047, 0.6294], ["B", "2i", 0.303, 0.389, 0.7796], ["B", "2i", 0.3541, 0.2433, 0.4751], ["B", "2i", 0.4853, 0.7325, 0.0175], ["O", "2i", 0.0481, 0.133, 0.663], ["O", "2i", 0.0484, 0.6531, 0.9604], ["O", "2i", 0.1193, 0.1044, 0.0103], ["O", "2i", 0.1233, 0.6246, 0.4434], ["O", "2i", 0.1557, 0.317, 0.8352], ["O", "2i", 0.1568, 0.7839, 0.7523], ["O", "2i", 0.1605, 0.2302, 0.4298], ["O", "2i", 0.1759, 0.8315, 0.512], ["O", "2i", 0.2472, 0.4994, 0.6657], ["O", "2i", 0.3185, 0.2542, 0.0535], ["O", "2i", 0.3207, 0.013, 0.819], ["O", "2i", 0.341, 0.8693, 0.0451], ["O", "2i", 0.3493, 0.3961, 0.4632], ["O", "2i", 0.3938, 0.1618, 0.6158], ["O", "2i", 0.3962, 0.6624, 0.9318], ["O", "2i", 0.4793, 0.8086, 0.628], ["O", "2i", 0.481, 0.367, 0.843]], "relaxed_in": "optB88-vdW", "starting_structure": "a measured one from the Crystallography Open Database", "before_relaxation": {"space_group": "P-1", "cell": {"a": 6.713, "b": 9.87, "c": 10, "alpha": 76.86, "beta": 83.2, "gamma": 73.33}, "sites": [["Ba", "2i", 0.2269, 0.4766, 0.2026], ["Ba", "2i", 0.2517, 0.0198, 0.2783], ["B", "2i", 0.0182, 0.7677, 0.4733], ["B", "2i", 0.1418, 0.2532, 0.9828], ["B", "2i", 0.2059, 0.7041, 0.8825], ["B", "2i", 0.2378, 0.5043, 0.5288], ["B", "2i", 0.2439, 0.1106, 0.6989], ["B", "2i", 0.2587, 0.995, 0.9553], ["B", "2i", 0.2772, 0.8027, 0.6299], ["B", "2i", 0.3035, 0.3872, 0.7813], ["B", "2i", 0.3543, 0.2433, 0.4757], ["B", "2i", 0.487, 0.7331, 0.0173], ["O", "2i", 0.0475, 0.135, 0.6623], ["O", "2i", 0.0517, 0.6559, 0.9628], ["O", "2i", 0.123, 0.1037, 0.0101], ["O", "2i", 0.1233, 0.6236, 0.4456], ["O", "2i", 0.1565, 0.3162, 0.8349], ["O", "2i", 0.157, 0.7825, 0.7529], ["O", "2i", 0.1627, 0.2303, 0.429], ["O", "2i", 0.1735, 0.8308, 0.5133], ["O", "2i", 0.248, 0.4976, 0.6664], ["O", "2i", 0.3154, 0.2558, 0.0539], ["O", "2i", 0.3202, 0.0135, 0.8183], ["O", "2i", 0.3457, 0.8702, 0.0435], ["O", "2i", 0.3471, 0.3961, 0.4653], ["O", "2i", 0.3942, 0.1611, 0.6153], ["O", "2i", 0.3974, 0.6653, 0.9311], ["O", "2i", 0.4782, 0.8061, 0.6269], ["O", "2i", 0.4793, 0.3664, 0.8446]]}}, "measured": ["Measured at an unlisted temperature: a = 6.713 Å, b = 9.870 Å, c = 10.000 Å, α = 76.86°, β = 83.20° and γ = 73.33° (Liu et al., Dalton Transactions, 2014; COD 7031260). The relaxed volume is 0.7% larger. In the measured cell, the relaxed fractional coordinates put every atom within 0.06 Å of its measured place."], "notes_on_the_results": {"notes": ["Relaxed Ba₂B₁₀O₁₇: space group P-1, 58 atoms in the primitive cell, 10.71 Å³ per atom, 3.50 g/cm³", "Neighbours: Ba1 has 12 O at 2.73 to 3.27 Å. Ba2 has 10 O at 2.71 to 3.14 Å [1 more O at 3.54 Å]. B1, B2, B9 and B10 have 4 O at 1.45 to 1.52 Å. B3, B4, B5, B6, B7 and B8 have 3 O at 1.36 to 1.40 Å. O1, O3, O4, O5, O6, O8, O11, O12, O13, O14 and O17 have 2 B at 1.36 to 1.52 Å (120 to 136° apart) and 1 Ba at 2.71 to 3.02 Å. O2 has 2 B at 1.37 and 1.49 Å (124° apart) and 2 Ba at 2.81 and 3.25 Å. O7, O10 and O15 have 2 B at 1.36 to 1.48 Å (119 to 129° apart) and 2 Ba at 2.74 to 3.20 Å. O9 has 2 B at 1.39 Å (135° apart) and 1 Ba at 3.27 Å. O16 has 2 B at 1.37 and 1.49 Å (125° apart) and 2 Ba at 3.14 and 3.20 Å. The shortest Ba–B distance is 3.19 Å.", "Formation energy: −2.784 eV per atom, from bcc Ba (space group Im-3m), α-rhombohedral B (space group R-3m) and O₂ molecules.", "Magnetism: no moments survive from a start with parallel spins.", "Band gap (optB88-vdW): 5.83 eV, indirect, from the zone-boundary point k = (0.5, 0, 0) to the zone-boundary point k = (0, 0, 0.5). The least direct gap is 5.89 eV, at the zone-boundary point k = (0.5, 0, 0). Here k is in the reciprocal axes of the conventional cell."]}, "run_times": {"this_calculation": ["The learned potential PET-MAD, first guess at the structure, which DFT may not use (58 atoms): 33 s on 4 vCPUs (AMD EPYC).", "VASP, optB88-vdW single point, 2 runs (58 atoms): 5.0 min (12 k-points, spin-polarised, light settings) and 13 min (40 k-points) on 32 vCPUs (AMD EPYC).", "The learned potential PET-OMat, finite-difference Hessian to precondition DFT's relaxation (58 atoms): 26 s on 4 vCPUs (Intel Xeon).", "VASP, optB88-vdW relaxation (58 atoms, 12 k-points, 5 steps): 17 min on 32 vCPUs (AMD EPYC).", "VASP, optB88-vdW single point with band energies (58 atoms, 18 k-points, bands at 107 k-points): 18 min on 32 vCPUs (Intel Xeon).", "Together these used 28 vCPU-hours."]}}